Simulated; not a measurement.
{"material": "amorphous Ti₆₃La₃₇ oxide", "nominal_atomic_percent": {"La": 13.14, "O": 64.48, "Ti": 22.38}, "how_its_cells_were_made": "The learned potential PET-MAD-S 1.6 cooled 6 melts of about 101 atoms (starting temperature 3200 to 3800 K) at 71 to 83 K/ps, with its pressure corrected to DFT's, to 45% of their starting temperature, and then to 300 K in a few ps. VASP, in r²SCAN+rVV10 without spin, then relaxed each glass's atoms and volume at 0 K. Springs kept the hot anions from pairing. So fast a quench leaves more disorder than a real glass has, and the composition may really crystallise or unmix.", "cell": "Number 1 of 6. One cell's values scatter about the glass's.", "atoms_in_the_cell": {"La": 14, "O": 67, "Ti": 23}, "structure": {"method": "A learned potential's quench, last relaxed in r²SCAN+rVV10 by our DFT code.", "cubic_cell_side_angstrom": 11.113, "positions_angstrom": {"La": [[3.35, 1.38, 8.92], [11.02, 4.29, 5.75], [10.36, 7.31, 7.87], [4.56, 4.26, 0.86], [1.08, 1.55, 1.01], [9.82, 7.1, 3.1], [1.59, 7.08, 0.18], [7.11, 9.53, 1.87], [3.93, 7.27, 2.94], [6.9, 1.63, 6.38], [9.82, 0.65, 3.99], [3.89, 3.76, 5.44], [4.35, 10.61, 4.85], [10.18, 1.27, 8.36]], "O": [[10.59, 4.89, 3.39], [8.91, 10.08, 0.06], [0.43, 10.93, 10.21], [3.19, 0.72, 0.12], [0.37, 6.61, 5.84], [0.88, 2.52, 9.84], [6.04, 7.05, 6.18], [6.26, 6.05, 10.84], [7.72, 6.08, 4.27], [5.53, 1.72, 4.46], [1.46, 5.21, 9.91], [4.11, 8.9, 6.66], [6.86, 9.9, 8.22], [6.46, 3.35, 10.29], [5.26, 5.23, 3.08], [11.02, 1.96, 5.93], [4.82, 7.88, 8.95], [2.57, 0.13, 2.65], [7.01, 5.0, 8.02], [5.25, 2.68, 7.72], [3.85, 3.9, 9.66], [1.32, 0.46, 7.73], [2.98, 1.57, 5.57], [9.07, 2.2, 1.07], [2.14, 3.84, 7.21], [5.69, 8.59, 3.74], [2.29, 9.11, 1.45], [9.31, 3.23, 9.82], [10.7, 4.68, 8.24], [4.46, 5.21, 7.55], [6.45, 4.15, 5.32], [6.85, 0.71, 0.48], [4.8, 8.94, 1.02], [7.69, 0.43, 3.16], [11.04, 10.65, 1.94], [8.19, 7.45, 1.31], [8.88, 0.34, 6.31], [0.86, 10.92, 4.61], [9.83, 9.84, 8.19], [2.52, 6.75, 7.99], [3.19, 6.71, 5.41], [11.04, 2.41, 2.92], [8.24, 4.89, 1.77], [8.0, 0.99, 9.35], [1.8, 6.14, 2.38], [8.55, 8.19, 6.41], [6.75, 8.83, 10.61], [2.76, 8.97, 4.17], [0.42, 8.45, 9.73], [6.71, 10.07, 5.67], [5.2, 10.93, 9.74], [8.43, 3.14, 3.74], [6.25, 3.1, 2.09], [4.7, 0.2, 7.19], [10.82, 8.08, 1.16], [11.03, 4.19, 0.87], [8.7, 2.94, 7.27], [1.07, 8.91, 6.97], [1.91, 4.16, 4.35], [2.51, 3.43, 1.67], [9.08, 5.97, 9.88], [5.1, 0.02, 2.41], [9.0, 5.56, 6.67], [0.38, 8.48, 4.01], [2.95, 9.94, 8.98], [3.9, 6.58, 0.48], [8.39, 8.88, 3.78]], "Ti": [[6.97, 10.59, 10.04], [2.67, 4.97, 8.47], [7.06, 8.45, 4.97], [8.38, 9.85, 7.12], [10.58, 9.67, 0.23], [4.87, 9.8, 8.17], [5.26, 7.66, 10.69], [6.97, 4.55, 3.42], [8.82, 4.39, 8.35], [1.21, 9.83, 8.71], [1.52, 7.96, 5.46], [8.02, 6.06, 0.26], [7.79, 2.13, 10.85], [9.59, 3.51, 2.32], [7.22, 5.65, 6.12], [3.67, 10.53, 1.28], [0.0, 4.04, 10.12], [6.25, 1.42, 2.8], [4.09, 7.08, 6.98], [1.29, 4.44, 2.68], [5.55, 4.06, 8.75], [1.36, 9.77, 2.97], [1.37, 0.92, 5.91]]}}, "density": {"method": "The volume that VASP's r²SCAN+rVV10 gave after the learned potential's quench.", "known_error": "It was 4% from the measured density (root mean square) in 45 oxide glasses and dense films.", "g_per_cm3": 4.98}, "thermal_conductivity": {"method": "Calculated by the harmonic theory of Allen and Feldman, in r²SCAN+rVV10 without spin, by our plane-wave PAW DFT code. That relaxed the cell's atoms again at its volume, to 0.003 eV/Å, and found its force constants by perturbation theory, at 500 eV and Γ. They were interpolated to 4×4×4 wavevectors, with the long-ranged forces of the Born charges. A mode's diffusivity sums its couplings to the others by the heat flux, and we gave that sum's delta function a Gaussian's standard deviation of 1 meV, which is four spacings of the lower half of the modes. The modes have Bose–Einstein statistics, and the structure is frozen at every temperature. Anharmonicity, the long free paths of sound waves, any electrons' heat and a film's interfaces are left out.", "known_error": "It usually reads low, and it failed its check on films. For about 55 bulk oxide glasses at room temperature, it gave a median 0.8 of the measured value, and 0.65 to 1.1 for eight in ten. About a quarter of those were measured as diffusivities, which we multiplied by our own heat capacities. For 19 oxide and nitride films the median was 0.8 too, but that range was 0.5 to 1.6, and it predicted the changes between one laboratory's films no better than assuming none. In–Zn and In–Ga–Zn oxides read 0.45 to 0.75, and no oxide of Hf or Zr could be checked. Other temperatures are nearly unchecked, and the cold values can be much lower still, as Si₃N₄'s was at 100 K.", "at_300_k_w_per_m_k": 0.884, "along_x_y_and_z_at_300_k_w_per_m_k": [0.959, 0.84, 0.853], "by_temperature_w_per_m_k": {"100 K": 0.435, "150 K": 0.608, "200 K": 0.732, "250 K": 0.82, "300 K": 0.884, "400 K": 0.963, "500 K": 1.01, "600 K": 1.03}}, "dielectric_response": {"method": "Perturbation theory in r²SCAN+rVV10 by our DFT code, on a shifted 2×2×2 mesh, with the ions' part from the harmonic modes at Γ. One soft mode can dominate that part in a cell.", "known_error": "These weren't themselves checked against measurements. In 356 oxide cells both constants were a median 2% above those of a method in VASP, whose static constant erred by about 25% against measured oxides. That one was 1.6 to 1.8 times too high for five of nine films with much La or Zr, and only 0.4 to 0.6 of the four highest measured constants, those of Nb₂O₅, SrTa₂O₆, LaLuO₃ and a bismuth borate.", "electronic_dielectric_constant": 4.77, "static_dielectric_constant": 30.1, "mean_born_charges_e": {"La": 4.41, "O": -2.56, "Ti": 4.77}}, "run_times": ["r²SCAN+rVV10 relaxation, perturbation theory with a field and Allen–Feldman sums in our DFT code (104 atoms): 670 s on 16 vCPUs (AMD EPYC)."]}